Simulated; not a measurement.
{"series": "RhO(cod)* → Rh(cod)* + O* (cod is 1,5-cyclooctadiene, C8H12), on the clean faces of conductors", "what_changes": "the face", "about": "These values are gathered from the members' own records, and the series may have further members that aren't given here. A pair of members is compared in the methods that have both. The methods disagree on it if two put it in opposite orders, each by more than any stated margin, and it's otherwise too close to tell if one is within that margin. Signs are counted likewise. A percentage is null where the mean size is within the margin. Agreement between methods doesn't show that they're right.", "quantities": [{"quantity": "the reaction's energy, in eV", "methods_and_checks": ["Plane-wave PAW DFT. rev-vdW-DF2 made the structures and vibrations, from starts that learned potentials proposed, and r²SCAN+rVV10, optB88-vdW and RPBE are single points on those structures. optB88-vdW is close kin to rev-vdW-DF2, so their agreement shows little, and RPBE has no dispersion, so it binds large fragments too weakly. A star marks what is adsorbed. Each fragment is alone in its cell on a clean face, where a film that grows is crowded and rough. Energies are electronic, with no zero-point energy unless they say so. Against 9 binding energies of H, O and small molecules on Ru, Rh and Ir, derived from measurements, the mean absolute error was 0.33 eV (29% of the mean size) in rev-vdW-DF2, 0.49 (43%) in r²SCAN+rVV10, 0.33 (29%) in optB88-vdW and 0.29 (25%) in RPBE. In rev-vdW-DF2, all of them were too strong. RPBE's error is mostly that of NH₃ and two alkanes, which it binds too weakly or not at all. In rev-vdW-DF2, 7 differences between them of over 0.2 eV (0.61 on average) were 25% off, and 100% had the right sign. So rev-vdW-DF2 missed our pass mark (0.2 eV and 25%, with differences under 50% off and 85% right in sign). Trends between faces are barely tested. No measured case had a halogen, a precursor or a large ligand, or was on Mo or a compound. In all 26 whole reactions that were checked against tabulated enthalpies (of metal halides, carbonyls and RuO₄), all four methods put the way from the gaseous precursor to the film too far uphill, by a mean 1.6 to 1.9 eV a molecule (47% to 57% of the mean size). Their spread doesn't show this error, and how it's shared among the steps is unknown."], "members": [{"member": "Rh(100)", "rev-vdW-DF2": -0.07, "r²SCAN+rVV10": -0.06, "optB88-vdW": -0.09, "RPBE": -0.18}, {"member": "Rh(111)", "rev-vdW-DF2": -0.12, "r²SCAN+rVV10": -0.12, "optB88-vdW": -0.12, "RPBE": -0.2}, {"member": "Rh(211)", "rev-vdW-DF2": -0.41, "r²SCAN+rVV10": -0.39, "optB88-vdW": -0.38, "RPBE": -0.59}], "agreement": {"margin": 0.05, "all methods but RPBE": {"on_each_member's_sign": {"agree": 3, "disagree": 0}, "on_each_pair's_order": {"agree": 2, "disagree": 0, "too_close_to_tell": 1}}, "all methods": {"on_each_member's_sign": {"agree": 3, "disagree": 0}, "on_each_pair's_order": {"agree": 2, "disagree": 0, "too_close_to_tell": 1}}, "r²SCAN+rVV10 against rev-vdW-DF2": {"on_each_member's_sign": {"agree": 3, "disagree": 0}, "on_each_pair's_order": {"agree": 2, "disagree": 0, "too_close_to_tell": 1}, "mean_difference": 0.01, "mean_absolute_difference_as_percent_of_the_mean_size": 5.0, "mean_absolute_difference_in_changes_between_members_as_percent_of_their_mean_size": 5.9}, "optB88-vdW against rev-vdW-DF2": {"on_each_member's_sign": {"agree": 3, "disagree": 0}, "on_each_pair's_order": {"agree": 2, "disagree": 0, "too_close_to_tell": 1}, "mean_difference": 0.00333, "mean_absolute_difference_as_percent_of_the_mean_size": 8.3, "mean_absolute_difference_in_changes_between_members_as_percent_of_their_mean_size": 14.7}, "RPBE against rev-vdW-DF2": {"on_each_member's_sign": {"agree": 3, "disagree": 0}, "on_each_pair's_order": {"agree": 2, "disagree": 0, "too_close_to_tell": 1}, "mean_difference": -0.123, "mean_absolute_difference_as_percent_of_the_mean_size": 61.7, "mean_absolute_difference_in_changes_between_members_as_percent_of_their_mean_size": 29.4}}}, {"quantity": "the barrier, as the rise from the reactants to the highest of them, the top and the products, in eV", "methods_and_checks": ["Plane-wave PAW DFT. rev-vdW-DF2 made the structures and vibrations, from starts that learned potentials proposed, and r²SCAN+rVV10, optB88-vdW and RPBE are single points on those structures. optB88-vdW is close kin to rev-vdW-DF2, so their agreement shows little, and RPBE has no dispersion, so it binds large fragments too weakly. A star marks what is adsorbed. Each fragment is alone in its cell on a clean face, where a film that grows is crowded and rough. Energies are electronic, with no zero-point energy unless they say so. Against 15 barriers of small molecules on Ru, Rh, Ir and NiAl, derived from measurements (three are those of functionals that match molecular beams, one of them RPBE), the mean absolute error was 0.41 eV (46% of the mean size) in rev-vdW-DF2, 0.50 (55%) in r²SCAN+rVV10, 0.35 (39%) in optB88-vdW and 0.16 (18%) in RPBE. On average rev-vdW-DF2 put the 7 from the gas 0.56 eV (77%) too low, the 5 splittings on the surface 0.29 eV (31%) too low and the 3 recombinations 0.28 eV (22%) too high. In rev-vdW-DF2, 29 differences between them of over 0.2 eV (0.87 on average) were 58% off, and 86% had the right sign. So rev-vdW-DF2 missed our pass mark (0.2 eV and 25%, with differences under 50% off and 85% right in sign). RPBE met it. Trends between faces are barely tested. No measured case had a halogen, a precursor or a large ligand, or was on Mo or a silicide. In all 26 whole reactions that were checked against tabulated enthalpies (of metal halides, carbonyls and RuO₄), all four methods put the way from the gaseous precursor to the film too far uphill, by a mean 1.6 to 1.9 eV a molecule (47% to 57% of the mean size). Their spread doesn't show this error, and how it's shared among the steps is unknown."], "members": [{"member": "Rh(100)", "note": "On a rigid slab the saddle has no imaginary mode, so its lowest one is left out of the rates.", "rev-vdW-DF2": 0.17, "r²SCAN+rVV10": 0.17, "optB88-vdW": 0.15, "RPBE": 0.12}, {"member": "Rh(111)", "rev-vdW-DF2": 0.11, "r²SCAN+rVV10": 0.11, "optB88-vdW": 0.11, "RPBE": 0.04}, {"member": "Rh(211)", "rev-vdW-DF2": 0.26, "r²SCAN+rVV10": 0.29, "optB88-vdW": 0.25, "RPBE": 0.2}], "agreement": {"margin": 0.05, "all methods but RPBE": {"on_each_member's_sign": {"agree": 3, "disagree": 0}, "on_each_pair's_order": {"agree": 2, "disagree": 0, "too_close_to_tell": 1}}, "all methods": {"on_each_member's_sign": {"agree": 2, "disagree": 0, "too_close_to_tell": 1}, "on_each_pair's_order": {"agree": 2, "disagree": 0, "too_close_to_tell": 1}}, "r²SCAN+rVV10 against rev-vdW-DF2": {"on_each_member's_sign": {"agree": 3, "disagree": 0}, "on_each_pair's_order": {"agree": 3, "disagree": 0}, "mean_difference": 0.01, "mean_absolute_difference_as_percent_of_the_mean_size": 5.6, "mean_absolute_difference_in_changes_between_members_as_percent_of_their_mean_size": 20.0}, "optB88-vdW against rev-vdW-DF2": {"on_each_member's_sign": {"agree": 3, "disagree": 0}, "on_each_pair's_order": {"agree": 2, "disagree": 0, "too_close_to_tell": 1}, "mean_difference": -0.01, "mean_absolute_difference_as_percent_of_the_mean_size": 5.6, "mean_absolute_difference_in_changes_between_members_as_percent_of_their_mean_size": 13.3}, "RPBE against rev-vdW-DF2": {"on_each_member's_sign": {"agree": 2, "disagree": 0, "too_close_to_tell": 1}, "on_each_pair's_order": {"agree": 3, "disagree": 0}, "mean_difference": -0.06, "mean_absolute_difference_as_percent_of_the_mean_size": 33.3, "mean_absolute_difference_in_changes_between_members_as_percent_of_their_mean_size": 13.3}}}]}